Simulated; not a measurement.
{"formula": "C12H12F8I2N2", "space_group": "P2_1/c", "property": "relaxed structure and formation energy", "method": {"name": "r²SCAN+rVV10", "program": "dft", "known_error": "On molecular and organic crystals with hydrogen in our tests, none with a Hubbard U, it put 14 formation energies 0.1 eV per atom below their measured enthalpies, and made volumes 5% too small, on average. Its competing phases and elements may have used any of our builds. Put on one zero, their energies agreed within 0.13 meV per atom in nine of ten, but about one magnetic run in fifty ended in another state."}, "notes": ["The values with spin–orbit coupling rest on a further run, with no atom moved. All the others leave it out.", "The hull is built from a list of measured and predicted phases of these elements, in the same method. Most of those were relaxed by a learned potential and then loosely by DFT, which in a few left the potential's cell as it was.", "The formation energy leaves out zero-point energy, which matters with so much hydrogen.", "The cohesive energy is relative to free atoms, and not to free molecules.", "An organic compound can lie far above the hull and still keep, since its bonds change only over high barriers.", "The groups are judged by their atoms' distances, and leave out bonds to metals.", "A label such as C1 counts that element's sites, in the structure's order.", "The formation energy is relative to graphite, H₂ molecules, N₂ molecules, solid I₂ and F₂ molecules.", "Our list of phases has no other structure of this formula, so none was compared.", "In a crystal of molecules, the gap in r²SCAN+rVV10 was typically 35 to 45% narrower than by G₀W₀ in our tests.", "With spin–orbit coupling a gap in r²SCAN+rVV10 is usually too narrow, so it needn't be nearer the real one than the gap without."], "caution": "Some of these results are doubtful; see the notes after them.", "structure": {"cell": {"a": 7.73, "b": 6.189, "c": 18.335, "beta": 110.3}, "sites": [["C", "4e", 0.0014, 0.1154, 0.2021], ["C", "4e", 0.1017, 0.0149, 0.528], ["C", "4e", 0.1633, 0.641, 0.0986], ["C", "4e", 0.1926, 0.6485, 0.3416], ["C", "4e", 0.264, 0.5107, 0.4156], ["C", "4e", 0.4626, 0.5684, 0.4633], ["H", "4e", 0.176, 0.5347, 0.4503], ["H", "4e", 0.2115, 0.6794, 0.8557], ["H", "4e", 0.2702, 0.6141, 0.303], ["H", "4e", 0.2544, 0.1601, 0.8993], ["H", "4e", 0.4502, 0.0478, 0.0723], ["H", "4e", 0.4711, 0.7398, 0.4793], ["N", "4e", 0.1564, 0.089, 0.236], ["I", "4e", 0.4514, 0.599, 0.168], ["F", "4e", 0.0583, 0.6039, 0.1426], ["F", "4e", 0.1226, 0.2182, 0.5557], ["F", "4e", 0.1341, 0.6539, 0.573], ["F", "4e", 0.2133, 0.5153, 0.9862]], "relaxed_in": "r²SCAN+rVV10", "before_relaxation": {"source": "a measured one from the Crystallography Open Database", "space_group": "P2_1/c", "cell": {"a": 7.884, "b": 6.314, "c": 18.717, "beta": 111.99}, "sites": [["C", "4e", 0.0005, 0.1174, 0.2036], ["C", "4e", 0.1012, 0.0128, 0.5283], ["C", "4e", 0.1653, 0.6406, 0.0976], ["C", "4e", 0.1945, 0.6487, 0.3414], ["C", "4e", 0.2654, 0.5122, 0.4141], ["C", "4e", 0.4632, 0.5675, 0.4639], ["H", "4e", 0.193, 0.527, 0.445], ["H", "4e", 0.214, 0.702, 0.856], ["H", "4e", 0.259, 0.62, 0.308], ["H", "4e", 0.2613, 0.131, 0.8993], ["H", "4e", 0.4635, 0.051, 0.0665], ["H", "4e", 0.4679, 0.712, 0.4749], ["N", "4e", 0.1534, 0.0938, 0.238], ["I", "4e", 0.4491, 0.6029, 0.1675], ["F", "4e", 0.0629, 0.6071, 0.1402], ["F", "4e", 0.1249, 0.2115, 0.5563], ["F", "4e", 0.1346, 0.658, 0.5714], ["F", "4e", 0.2098, 0.516, 0.9879]]}}, "values": {"formation_energy_eV_per_atom": -0.518, "energy_above_hull_meV_per_atom": 344, "cohesive_energy_eV_per_atom": 4.41, "band_gap_eV": 4.2, "gap_is_direct": false, "least_direct_gap_eV": 4.25, "density_g_per_cm3": 2.38, "volume_Å3_per_atom": 11.43, "magnetic_order": "none", "formation_energy_with_spin_orbit_eV_per_atom": -0.517, "band_gap_with_spin_orbit_eV": 4.01, "least_direct_gap_with_spin_orbit_eV": 4.04, "covalent_groups_of_non_metals_per_formula_unit": {"C8H12N2": 1, "C4F8I2": 1}, "dimensions_of_bonding": 0, "is_polar": false, "nearest_neighbours_Å": {"C–H": 1.09, "C–N": 1.15, "C–F": 1.35, "C–I": 2.16}, "neighbours": {"C1": "1 N at 1.15 Å and 1 C at 1.45 Å (N–C–C 179°)", "C2": "2 F at 1.35 Å (109° apart) and 2 C at 1.55 and 1.56 Å", "C3": "2 F at 1.35 Å (108° apart), 1 C at 1.55 Å and 1 I at 2.16 Å", "C4, C5 and C6": "2 H at 1.09 to 1.10 Å (106 to 107° apart) and 2 C at 1.45 to 1.53 Å (C–C–C 111 to 113°)", "H1, H2, H3, H4, H5 and H6": "1 C at 1.09 to 1.10 Å", "N": "1 C at 1.15 Å", "I": "1 C at 2.16 Å", "F1, F2, F3 and F4": "1 C at 1.35 Å"}, "lowest_mixture_of_other_formulas": [{"formula": "NH4(HF)3F", "space_group": "R3c", "share_of_atoms": 0.571, "formation_energy_eV_per_atom": -1.365, "structure_is_from": "the Materials Project"}, {"formula": "C", "share_of_atoms": 0.325}, {"formula": "I2", "share_of_atoms": 0.056}, {"formula": "CF4", "space_group": "C2/c", "share_of_atoms": 0.04, "formation_energy_eV_per_atom": -2.036, "structure_is_from": "the Materials Project"}, {"formula": "N2", "space_group": "P4_2/mnm", "share_of_atoms": 0.008, "formation_energy_eV_per_atom": -0.047, "structure_is_from": "the Materials Project"}], "energy_above_that_mixture_meV_per_atom": 344}, "measured": ["Measured at 90 K: a = 7.884 Å, b = 6.314 Å, c = 18.717 Å and β = 111.99° (Metrangolo et al., Chemical communications (Cambridge, England), 2004; COD 7102706). The relaxed volume is 4.8% smaller. In the measured cell, the relaxed fractional coordinates put every atom but H within 0.07 Å of its measured place, and every H within 0.20 Å. A measured place of H is often rough, above all where it was found with X-rays, which hardly see H and put it too near the atom that it is bonded to."], "notes_on_the_results": {"notes": ["DFT reaches this structure both by itself and after a learned potential has taken the relaxation's first steps. No distortion of lower symmetry was looked for, except any that an order of spins or orbitals brings, so the crystal may be unstable against one.", "The strongest bonds, judged by their lengths, form separate C₈H₁₂N₂ and C₄I₂F₈ groups, and the shortest contact between those is H–F at 2.49 Å. Between atoms other than H it is F–F at 2.71 Å.", "No moments survive from a start with parallel spins.", "The band gap is indirect, from a point near k = (0.5, 0.33, 0) to the zone-boundary point k = (0.5, 0, 0). The least direct gap lies at a point near k = (0.5, 0.22, 0). Here k is in the reciprocal axes of the conventional cell.", "Its band edges weren't searched for again with spin–orbit coupling, so its gap with that may be too wide."]}, "run_times": {"relaxation_and_ground_state": ["The learned potential PET-MAD, first guess at the structure, which DFT may not use (72 atoms): 24 s on 4 vCPUs (AMD EPYC).", "r²SCAN+rVV10 single point, 3 runs (72 atoms): from 6 s (8 k-points) to 33 s (12 k-points, spin-polarised) on 16 vCPUs (Intel Xeon), summing to 57 s.", "r²SCAN+rVV10 relaxation, 5 runs (72 atoms): from 14 s (12 k-points, 2 steps) to 55 s (12 k-points, 11 steps) on 16 vCPUs (Intel Xeon), summing to 2.4 min.", "r²SCAN+rVV10 single point with band energies, 3 runs (72 atoms, 12 k-points): from 23 s (bands at 27 k-points) to 52 s (bands at 74 k-points) on 16 vCPUs (Intel Xeon), summing to 1.7 min.", "r²SCAN+rVV10+SOC single point with band energies (72 atoms, 8 k-points, bands at 15 k-points): 56 s on 16 vCPUs (Intel Xeon).", "Together these used 98 vCPU-minutes."]}}